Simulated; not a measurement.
{"formula": "Er3CuSiS7", "space_group": "P6_3", "property": "piezoelectric response", "method": {"name": "r²SCAN, from the Berry phases and stresses of strained cells, the Born charges and the vibrations at Γ, at 0 K", "program": "our DFT code", "known_error": "In our tests of r²SCAN on three crystals like wurtzite, d₃₃ was 2 to 20% from the measured one, and a soft crystal's coefficients, or those whose electrons' and atoms' parts largely cancel, can be much further off; none of those tests used our PAW files with 4f in the core."}, "notes": ["The coefficients are the independent ones of one domain, in Voigt's notation, with x along a and y in the plane of a and b. e is for a held strain, and d for a free crystal. Both change sign in the inverted crystal.", "The remaining notes are on the crystal's structure and ground state.", "Er is calculated as trivalent, with its 4f electrons held in the core, so their moment and levels are left out. Its PAW file is pslibrary's, regenerated with an added f projector that was set by agreement with VASP.", "r²SCAN puts Cu's and Ag's filled d levels too high, so such a compound's gap is typically 0.6 to 1.1 eV too narrow, and can close."], "values": {"largest_longitudinal_e_C_per_m2": 1.77, "largest_longitudinal_d_pC_per_N": 46.4, "largest_shear_d_pC_per_N": 50.2, "size_of_hydrostatic_d_pC_per_N": 12.9, "largest_longitudinal_g_mV_m_per_N": 194, "largest_thickness_coupling_k2_percent": 21.3, "largest_shear_thickness_coupling_k2_percent": 23.4, "largest_clamped_film_e31f_C_per_m2": 1.68, "largest_harvesting_figure_GPa": 15.4, "e_C_per_m2": {"e14": -0.08, "e15": -0.32, "e31": -0.39, "e33": 1.77}, "d_pC_per_N": {"d14": -2.0, "d15": -7.7, "d31": -16.8, "d33": 46.4}, "elastic_constants_GPa": {"C11": 140, "C12": 45.1, "C13": 58.5, "C33": 80.4, "C44": 42.1}}, "structure": {"cell": {"a": 9.769, "c": 5.693}, "sites": [["Er", "6c", 0.1323, 0.358, 0], ["Cu", "2a", 0, 0, 0.4436], ["Si", "2b", "1/3", "2/3", 0.5891], ["S", "2b", "1/3", "2/3", 0.2196], ["S", "6c", 0.0982, 0.259, 0.4634], ["S", "6c", 0.1048, 0.581, 0.7393]], "relaxed_in": "r²SCAN", "starting_structure": "a calculated one from the Materials Project"}, "ground_state": {"method": "r²SCAN", "program": "our DFT code", "energy_above_hull_meV_per_atom": 0, "magnetic_order_without_4f_moments": "none"}, "notes_on_the_results": {"notes": ["The longitudinal e is largest in size along c, at +1.77 C/m². Of that, +0.15 comes from the electrons with the atoms held, and +1.62 from the atoms' shifts, to which the vibration at 175 cm⁻¹ (69% S and 24% Er, by kinetic energy) gives +1.06.", "A plate's most nearly longitudinal thickness vibration has a coupling k² of up to 21.3%, with the plate's normal along c. Along it, the static permittivity with the cell held is 16.3, and the stiffness against stretching is 80 GPa. A shear thickness vibration's k² is up to 23.4%, with the normal along any direction 32° from c. Its motion is along (x, y, z) = (0.74, −0.02, −0.67) if the normal lies between x and z, with an e of 1.02 C/m² in size and a stiffness at zero field of 24.6 GPa. The static permittivity along that normal is 15.8.", "In a film that its substrate holds in the plane, the transverse coefficient e₃₁,f, which is the charge on its faces for a stretch in the plane, is up to 1.68 C/m² in size, with the film's normal along c. With that normal, e₃₁,f is −1.68 C/m² for any stretch in the plane. Of the −1.68, −0.15 comes from the electrons with the atoms held, and −1.53 from the atoms' shifts. The harvesting figure e₃₁,f²/ε is up to 15.4 GPa, with the normal along c, where the film's relative permittivity is 20.7.", "In size, the largest longitudinal d is 46.4 pC/N, along c. The largest voltage coefficient g of a plate with electrodes on its faces, which is d over the free crystal's permittivity, both along its normal, is 194 mV m/N, along c. The largest shear coefficient of any cut is 50.2 pC/N in size, with the field along any direction 34° from c, and the shear in a plane that contains the field. The hydrostatic coefficient, which is the polarisation that an equal pressure on all sides gives, is 12.9 pC/N in size. For a field along the polar axis, in whichever sense gives the larger result, the least of the three principal strain coefficients is −16.8 pC/N."]}, "run_times": {"this_property": ["Our DFT code, r²SCAN DFPT Γ-point phonons, permittivity and Born charges with their ground state (24 atoms, 45 k-points, 288-point k-mesh for the field's response in a reduced basis): 8.5 min on 16 vCPUs (AMD EPYC).", "Our DFT code, r²SCAN single point with Berry-phase polarisation, 3 runs (24 atoms, 45 k-points): 51 to 60 s each on 4 vCPUs (Intel Xeon), summing to 2.7 min.", "Our DFT code, r²SCAN single point with Berry-phase polarisation, 2 runs (24 atoms, 45 k-points): 49 to 51 s each on 16 vCPUs (Intel Xeon).", "Together these used 2.9 vCPU-hours."]}}